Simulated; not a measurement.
{"step": "SiH3* → SiH2* + H*", "face": "CoSi₂(110)", "about": "Part of a network of reactions for the thermal atomic layer deposition of CoSi2 on itself. The slab was cut from the crystal at rev-vdW-DF2's lattice (a = 5.349 Å), and is 7.6 Å thick, with its lowest 60% of atoms held and Co and Si outermost. In rev-vdW-DF2 its surface energy is 16% above that of the lowest face that was tried, (111), at chemical potentials midway between those of the film's equilibria with its two neighbouring solids. In rev-vdW-DF2's tests of this slab with Cl, CO and an adatom, a finer k-mesh than the energies' moved an energy of adsorption by up to 0.03 eV (1.8%), a wider cell (where the site was the same) by 0.02 eV (1.3%), and more held layers by 0.03 eV (1.8%), where the percentages are of those energies' mean size.", "method": "Plane-wave PAW DFT in our DFT code. rev-vdW-DF2 made the structures and vibrations, from starts that learned potentials proposed, and r²SCAN+rVV10, optB88-vdW and RPBE are single points on those structures. optB88-vdW is close kin to rev-vdW-DF2, so their agreement shows little, and RPBE has no dispersion, so it binds large fragments too weakly. A star marks what is adsorbed. Each fragment is alone in its cell on a clean face, where a film that grows is crowded and rough. Energies are electronic, with no zero-point energy unless they say so. The slab is Co30Si60, with its lowest 54 atoms held, in a cell of 1.21 nm² by 25 Å, with a dipole correction. Its k-mesh is 2×2 shifted for structures and 3×3 shifted for energies, which are extrapolated from a Gaussian smearing of 0.2 eV. Each energy had a search for lower electronic states. rev-vdW-DF2's also tested for a magnet, and the other methods have spin only where it found one. Wavenumbers are with the slab held still, so by the reduced mass the stretch of a bond to one of its atoms is too low, by up to about half where that atom is much the lighter. Reactants and products are each at their lowest found, and apart, from runs that aren't among those timed here. Atoms count as bonded within 1.22 times the sum of their covalent radii plus 0.1 Å, and hollows of different stacking aren't told apart.", "search": "The learned potential PET-MAD began 18 scans and 40 guesses with the bonds half made, and refined the lowest, which it also tried at 24 other places. Another learned potential climbed from 32 copies of the lowest tops. DFT tried 2 of the lowest paths, and a lower one may exist. Moves between sites and conformers are taken to be faster than the step. One calculator jumped between all these structures, which is the likely cause of any warning on its trajectory's energy.", "known_errors": ["Against 15 barriers of small molecules on Ru, Rh, Ir and NiAl, derived from measurements (three are those of functionals that match molecular beams, one of them RPBE), the mean absolute error was 0.41 eV (46% of the mean size) in rev-vdW-DF2, 0.50 (55%) in r²SCAN+rVV10, 0.35 (39%) in optB88-vdW and 0.16 (18%) in RPBE. On average rev-vdW-DF2 put the 7 from the gas 0.56 eV (77%) too low, the 5 splittings on the surface 0.29 eV (31%) too low and the 3 recombinations 0.28 eV (22%) too high. In rev-vdW-DF2, 29 differences between them of over 0.2 eV (0.87 on average) were 58% off, and 86% had the right sign. So rev-vdW-DF2 missed our pass mark (0.2 eV and 25%, with differences under 50% off and 85% right in sign). RPBE met it. Trends between faces are barely tested. No measured case had a halogen, a precursor or a large ligand, or was on Mo or a silicide.", "A random 162 steps were searched again on PET-MAD alone, about three times as hard and from another seed. In rev-vdW-DF2 its top was over 0.1 eV lower (about 14% of a typical barrier) in 24, and that much higher in 11. Only 10 of the lower ones were converged saddles that lead to the products, and those were at most 0.5 eV lower.", "As a test of the program alone, VASP made r²SCAN+rVV10 single points on the same structures for 1099 steps of smaller fragments without spin. Its barriers differed from our DFT code's by a mean 0.004 eV (0.6% of their mean size), and by at most 0.03."], "outcome": "The top is a saddle that was converged on DFT's forces, with a negative curvature along its mode. DFT relaxations from its two sides gave the structures before and after it. Those could stop at 0.05 eV/Å, so either may be a shelf and no true minimum.", "top_above_the_reactants_eV": {"rev-vdW-DF2": 0.17, "r²SCAN+rVV10": 0.16, "optB88-vdW": 0.2, "RPBE": 0.19, "range": "0.04 eV, 22% of their mean size (0.04 eV without RPBE)"}, "reaction_energy_eV": {"rev-vdW-DF2": 0.03, "r²SCAN+rVV10": -0.13, "optB88-vdW": 0.15, "RPBE": 0.06, "range": "0.28 eV, of values near zero (0.28 eV without RPBE)", "signs": "differ"}, "rates": {"about": "By transition-state theory, at kT/h over the highest in free energy of the top and the two sides, with no tunnelling, diffusion or count of equivalent paths. Where two fragments meet, a constant is per site, and is to be multiplied by both coverages. The adsorbate's atoms vibrate harmonically on a rigid slab, with imaginary modes and those under 50 cm⁻¹ raised to that, which understates the entropy of what is loosely bound.", "°C": [200, 300, 400], "forward": {"rev-vdW-DF2_zero_point_change_to_the_top_eV": -0.07, "rev-vdW-DF2_prefactor_over_the_top_at_300_°C_per_s": "1.3e+13", "log10_rate_constant_per_s": {"rev-vdW-DF2": [11.9, 12.2, 12.4], "r²SCAN+rVV10": [12.1, 12.3, 12.5], "optB88-vdW": [11.6, 11.9, 12.2], "RPBE": [11.7, 12.0, 12.3], "range": [0.5, 0.4, 0.3], "range_without_RPBE": [0.5, 0.4, 0.3]}}, "backward": {"rev-vdW-DF2_zero_point_change_to_the_top_eV": -0.02, "rev-vdW-DF2_prefactor_over_the_top_at_300_°C_per_s": "1.9e+13", "log10_rate_constant_per_s": {"rev-vdW-DF2": [11.8, 12.2, 12.4], "r²SCAN+rVV10": [10.3, 10.9, 11.3], "optB88-vdW": [12.9, 13.0, 13.1], "RPBE": [12.0, 12.3, 12.5], "range": [2.6, 2.1, 1.8], "range_without_RPBE": [2.6, 2.1, 1.8]}}}, "in_rev-vdW-DF2": {"apart": {"SiH3*": "Si to 1 Co and 1 Si; H to 1 Co", "H*": "H to 1 Co and 1 Si", "SiH2*": "Si to 1 Co and 2 Si; H to 1 Co"}, "along_the_path": {"before": {"eV_against_the_top_on_the_structures_mesh": -0.18, "parting_Si1–H3_Å": 1.68, "bonded": "Si to 1 Co and 1 Si; H to 1 Co"}, "top": {"eV_against_the_top_on_the_structures_mesh": 0.0, "parting_Si1–H3_Å": 2.33, "bonded": "Si to 1 Co and 1 Si; H to 1 Co"}, "after": {"eV_against_the_top_on_the_structures_mesh": -0.04, "parting_Si1–H3_Å": 2.79, "bonded": "Si to 1 Co and 1 Si; H to 1 Co and 1 Si"}}, "at_the_top": {"bonds_to_the_slab_Å": {"Si1–Co(s)": [2.27], "Si1–Si(s)": [2.34], "H3–Co(s)": [1.53]}, "own_bonds_Å": {"Si1–H2": 1.49, "Si1–H4": 1.5}, "bader_charge_e": 0.02, "bader_charges_e": {"Si1": 1.51, "H2": -0.65, "H3": -0.2, "H4": -0.64}, "work_function_eV": {"clean": 5.09, "with_it": 4.97}, "d_band_centre_of_the_bonded_atoms_when_clean_eV": -1.17, "largest_move_of_a_slab_atom_Å": 0.15, "wavenumbers_cm-1": "436i 91 198 337 415 441 514 564 919 1783 2124 2140", "structure_Å": "Si1 0.00 0.00 1.92; H2 -1.36 0.27 2.47; H3 1.50 1.70 1.36; H4 0.90 -0.41 3.03; Co(s) 0.91 1.03 0.11; Si(s) 0.26 -1.37 0.04"}}, "run_times": ["a search for a fragment's poses with the learned potential PET-MAD (94 atoms): 277 s on 16 vCPUs (Intel Xeon).", "a search for a step's saddles with the learned potential PET-MAD (94 atoms): 1,030 s on 16 vCPUs (Intel Xeon).", "rev-vdW-DF2 search for a saddle and its ends in our DFT code, with the learned potential PET-MAD choosing the steps, 2 runs (94 atoms): 431 to 677 s each on 16 vCPUs (Intel Xeon).", "rev-vdW-DF2 relaxation of a slab in our DFT code (90 atoms): 25 s on 16 vCPUs (AMD EPYC).", "rev-vdW-DF2 single point on a slab in our DFT code, with a search for lower electronic states, 3 runs (90 to 94 atoms): 59 to 470 s each on 16 vCPUs (AMD EPYC, Intel Xeon).", "r²SCAN+rVV10 single point on a slab in our DFT code, with a search for lower electronic states, 2 runs (90 to 94 atoms): 132 to 421 s each on 16 vCPUs (AMD EPYC, Intel Xeon).", "optB88-vdW single point on a slab in our DFT code, with a search for lower electronic states, 2 runs (90 to 94 atoms): 154 to 190 s each on 16 vCPUs (Intel Xeon).", "RPBE single point on a slab in our DFT code, with a search for lower electronic states, 2 runs (90 to 94 atoms): 38 to 57 s each on 16 vCPUs (AMD EPYC, Intel Xeon).", "searches for saddles and their ends with a learned potential, and not DFT (94 atoms): 16 s on one shared H100.", "rev-vdW-DF2 force constants of an adsorbate by finite differences in our DFT code (94 atoms): 567 s on 16 vCPUs (Intel Xeon)."]}